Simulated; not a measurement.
{"formula": "CaMn2O4", "space_group": "Pbcm", "property": "relaxed structure and ground state", "method": {"name": "PBEsol", "program": "dft", "in_general": "The crystal is relaxed with density functional theory in a plane-wave PAW code, using PBEsol, a GGA functional, with spin. DFT starts from a learned potential's guess (PET-MAD or PET-OMat) where that lies near the starting structure, and from the starting structure too where the guess goes far. A few collinear magnetic orders are tried wherever a moment survives, and the relaxation keeps the starting symmetry unless such an order lowers it. All this is at 0 K, for perfectly ordered crystals, without zero-point energy, spin–orbit coupling, a Hubbard U or long-range dispersion forces."}, "values": {"volume_Å3_per_atom": 10.62, "density_g_per_cm3": 4.78, "formation_energy_eV_per_atom": -2.133, "band_gap_eV": 1.45, "least_direct_gap_eV": 1.45, "magnetic_order": "antiferromagnetic", "net_spin_moment_μB_per_formula_unit": 0.0, "largest_atomic_spin_moment_μB": 2.96}, "structure": {"cell": {"a": 3.158, "b": 9.81, "c": 9.6}, "sites": [["Ca", "4d", 0.1776, 0.1462, 0.25], ["Mn", "8e", 0.3061, 0.6149, 0.5676], ["O", "4c", 0.0892, 0.25, 0], ["O", "4d", 0.3102, 0.8175, 0.25], ["O", "8e", 0.3068, 0.5276, 0.1077]], "relaxed_in": "PBEsol", "starting_structure": "a measured one from the Crystallography Open Database", "before_relaxation": {"space_group": "Pbcm", "cell": {"a": 3.149, "b": 9.98, "c": 9.66}, "sites": [["Ca", "4d", 0.185, 0.15, 0.25], ["Mn", "8e", 0.292, 0.613, 0.567], ["O", "4c", 0.099, 0.25, 0], ["O", "4d", 0.31, 0.814, 0.25], ["O", "8e", 0.295, 0.5263, 0.1085]]}}, "measured": ["Measured at 280 K: a = 3.149 Å, b = 9.980 Å and c = 9.660 Å (Zouari et al., Journal of Alloys and Compounds, 2003; COD 9012372). The relaxed volume is 2.0% smaller. In the measured cell, the relaxed fractional coordinates put every atom within 0.05 Å of its measured place."], "notes_on_the_results": {"notes": ["Relaxed CaMn₂O₄: space group Pbcm, 28 atoms in the primitive cell, 10.62 Å³ per atom, 4.78 g/cm³", "Neighbours: Ca has 8 O at 2.28 to 2.62 Å [1 more O at 3.25 Å]. Mn has 6 O (4 at 1.87 to 1.93 and 2 at 2.41 to 2.42 Å) [MnO₆ octahedron, uneven bonds, angles 81 to 94°]. O1 has 4 Mn (2 at 1.93 and 2 at 2.41 Å, the nearest two 100° apart) and 2 Ca at 2.62 Å. O2 has 2 Mn at 1.87 Å (139° apart) and 2 Ca at 2.28 and 2.33 Å. O3 has 3 Mn (1 at 1.89, 1 at 1.90 and 1 at 2.42 Å, the nearest two 99° apart) and 2 Ca at 2.36 and 2.42 Å. The shortest Mn–Mn distance is 2.88 Å, Ca–Mn 3.13 Å and Ca–Ca 3.16 Å.", "Formation energy: −2.133 eV per atom, from fcc Ca (space group Fm-3m), α-Mn (space group I-43m, taken as ferrimagnetic, unlike the real metal) and O₂ molecules.", "Magnetism: antiferromagnetic, with no net moment. Spins are opposed in all of the Mn–Mn pairs at 2.88 Å and in all at 2.95 Å. The pairs that O bridges at over 140° are Mn–O–Mn at 4.32 Å (168°), all parallel. The moments within atomic spheres, whose radii are about 0.4 of each atom's shortest bond and so grow with it, are Mn ±2.96 μB.", "This is the lowest state found from 38 collinear starts. On the structure relaxed from parallel spins, rougher runs with fewer k-points give the states these energies in meV per Mn, by the share of Mn–Mn pairs that are opposed: this order (all at 2.88 Å, all at 3.07 Å, all at 3.15 Å, none at 3.19 Å, all at 3.48 Å and none at 4.40 Å), −119; none at 2.88 Å, all at 3.07 Å, all at 3.15 Å, all at 3.19 Å, all at 3.48 Å and none at 4.40 Å, −96; all at 2.88 Å, all at 3.07 Å, all at 3.15 Å, none at 3.19 Å, none at 3.48 Å and none at 4.40 Å, −91; all at 2.88 Å, none at 3.07 Å, none at 3.15 Å, all at 3.19 Å, all at 3.48 Å and none at 4.40 Å, −88; all at 2.88 Å, all at 3.07 Å, none at 3.15 Å, all at 3.19 Å, all at 3.48 Å and all at 4.40 Å, −82; parallel, 0. With each relaxed and with the full k-points, this state lies 135 meV per Mn below parallel spins. The list leaves out further states, from −82 up.", "Band gap (PBEsol): 1.45 eV, direct. That is in the zone of the magnetic cell, which is twice as large as the crystal's primitive cell and folds its bands."]}, "run_times": {"this_calculation": ["The learned potential PET-OMat, first guess at the structure, which DFT may not use (28 atoms): 10 s on 4 vCPUs (AMD EPYC).", "PBEsol single point, 16 runs (28 atoms, spin-polarised): from 17 s to 46 s (both of those: 40 k-points, light settings) on 4 vCPUs (AMD EPYC), summing to 7.8 min.", "PBEsol single point, 28 runs (spin-polarised): from 12 s (56 atoms, 24 k-points, light settings) to 65 s (56 atoms, 72 k-points) on 16 vCPUs, summing to 10 min.", "PBEsol relaxation, 3 runs (spin-polarised, 6 steps): from 21 s (28 atoms, 32 k-points) to 66 s (56 atoms, 16 k-points) on 16 vCPUs (Intel Xeon), summing to 1.9 min.", "PBEsol single point with band energies, 2 runs (56 atoms, 72 k-points, spin-polarised): 35 s (bands at 4 k-points) and 1.8 min (bands at 54 k-points) on 16 vCPUs.", "Together these used 4.4 vCPU-hours."]}}